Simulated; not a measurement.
{"formula": "LaVO4", "space_group": "I4_1/a", "property": "refractive index and optical absorption", "method": {"name": "r²SCAN by independent particles, moved to HSE06's gap, without excitons, local fields, phonons or spin–orbit coupling", "program": "dft", "known_error": "In our tests on 54 crystals with direct gaps over 1.2 eV, it missed the refractive index measured below the gap by 3% on average, while Abbe numbers were about a quarter too high, and absorption near the edge was often only half the measured."}, "notes": ["r²SCAN misplaces the f levels of La, so the transitions from or to them are unreliable.", "The onsets share the error of HSE06's gap. In our tests on 35 oxides of early transition metals to which it gave over 4 eV, HSE06's gap was always wider than the measured one, mostly an edge of absorption, by 1.0 eV on average.", "The remaining notes are on the crystal's structure and ground state.", "In our tests on thirteen oxides of pentavalent V, the gap in r²SCAN was from 13% narrower than the measured one to 30% wider, and more often wider."], "caution": "The crystal's structure or ground state is in some doubt; see the notes after the results.", "values": {"refractive_index_at_long_wavelengths": 2.12, "electronic_permittivity": 4.49, "refractive_index_at_589_nm": 2.18, "refractive_index_at_589_nm_by_polarisation": {"across c": 2.2, "along c": 2.13}, "birefringence_at_long_wavelengths": 0.067, "birefringence_at_589_nm": 0.075, "abbe_number": 26, "onset_of_direct_absorption_at_1_per_μm_eV": 4.84, "onset_above_band_gap_eV": 0.15, "onset_of_direct_absorption_at_10_per_μm_eV": 4.95, "direct_absorption_at_589_nm_per_μm": 0, "efficiency_of_an_ideal_solar_cell_0.5_μm_thick_by_direct_absorption_percent": 0.0}, "structure": {"origin_choice": 2, "cell": {"a": 5.199, "c": 11.951}, "sites": [["La", "4a", 0, 0.25, 0.125], ["V", "4b", 0, 0.25, 0.625], ["O", "16f", 0.1269, 0.0022, 0.7025]], "relaxed_in": "r²SCAN", "starting_structure": "a calculated one from the Alexandria database"}, "ground_state": {"method": "r²SCAN", "program": "dft", "energy_above_hull_meV_per_atom": 18, "magnetic_order": "none"}, "notes_on_the_results": {"notes": ["Every transition is moved up by 1.20 eV, which makes the least direct gap 4.81 eV, as in HSE06. The band gap in HSE06 is 4.68 eV, and without phonons nothing is absorbed between the two.", "The transition across r²SCAN's least direct gap, at Γ, is forbidden or nearly so: its Kane energy 2|p|²/m is under 0.01 eV. The first transition at that point whose mean Kane energy is 1 eV or more lies 0.75 eV higher.", "Up to 12 eV, the mean ε₂, smoothed by 0.1 eV, has peaks of 6.4 at 5.5 eV and 7.2 at 8.5 eV.", "The remaining notes are on the crystal's structure and ground state.", "The crystal lies 18 meV per atom above another structure of this formula, one from the Materials Project in space group I4_1/amd.", "Another structure of this formula, a measured one (COD 2300278) in space group P2_1/c, lies 8 meV per atom below the crystal."]}, "run_times": {"this_property": ["HSE06 single point with band energies (12 atoms, 32 k-points, bands at 7 k-points): 19 s on 16 vCPUs (AMD EPYC).", "r²SCAN single point with independent-particle optics, 2 runs (12 atoms, 128 k-points): 11 s (1 k-point for the optics, 55 empty bands) and 2.6 min (70 empty bands, k·p interpolation between the k-points) on 4 vCPUs (AMD EPYC).", "Together these used 16 vCPU-minutes."]}}